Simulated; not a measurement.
{"formula": "Na2RuNbO6", "space_group": "P2_1/c", "property": "electric field gradients and quadrupole couplings", "method": {"name": "r²SCAN", "program": "dft", "known_error": "In our tests on 74 crystals, none a known magnet or with a U, 83 quadrupole couplings lay typically 10% from the measured ones, but small ones can be far off, and in four salts with nearly degenerate d orbitals Fe's Mössbauer splittings were mostly 1.6 to 3 times too large."}, "notes": ["The gradients are for atoms at rest. Vzz is the tensor's principal value of largest size. A coupling is the size of eQVzz/h, for the isotope's tabulated quadrupole moment Q (Stone, IAEA, INDC(NDS)-0833, 2021). A site's number counts its element's sites in the structure's order.", "The gradients are those of the magnetic state, whose order, uneven filling of the orbitals or slight distortion can give a site a gradient or an asymmetry that the structure's symmetry forbids. Where it makes a site's atoms differ, the largest is given. An NQR line leaves out the hyperfine field of that order, which would split it.", "The remaining notes are on the crystal's structure and ground state.", "Without a U, r²SCAN can turn an insulating oxide or halide with moments into a metal.", "r²SCAN can give a metal moments that are too large, or that the real one lacks, and can choose the wrong order."], "caution": "Some of these results are doubtful; see the notes after them.", "values": {"sites": {"Na": {"Vzz_1e21_V_per_m2": 0.64, "asymmetry": 0.76, "Vzz_axis": "at 48° to its shortest bond (to O)", "isotope": "23Na", "quadrupole_coupling_size_MHz": 1.62, "highest_NQR_line_MHz": 0.884}, "Ru": {"Vzz_1e21_V_per_m2": 0.39, "asymmetry": 0.64, "isotope": "101Ru", "quadrupole_coupling_size_MHz": 4.28, "highest_NQR_line_MHz": 1.2}, "Nb": {"Vzz_1e21_V_per_m2": -0.68, "asymmetry": 0.78, "isotope": "93Nb", "quadrupole_coupling_size_MHz": 5.23, "highest_NQR_line_MHz": 0.826}, "O1": {"Vzz_1e21_V_per_m2": 6.41, "asymmetry": 0.16, "isotope": "17O", "quadrupole_coupling_size_MHz": 3.97, "highest_NQR_line_MHz": 1.18}, "O2": {"Vzz_1e21_V_per_m2": 6.43, "asymmetry": 0.14, "isotope": "17O", "quadrupole_coupling_size_MHz": 3.98, "highest_NQR_line_MHz": 1.19}, "O3": {"Vzz_1e21_V_per_m2": 6.2, "asymmetry": 0.09, "isotope": "17O", "quadrupole_coupling_size_MHz": 3.84, "highest_NQR_line_MHz": 1.15}}}, "structure": {"cell": {"a": 5.393, "b": 5.438, "c": 9.384, "beta": 125.05}, "sites": [["Na", "4e", 0.2464, 0.0275, 0.7498], ["Ru", "2a", 0, 0, 0], ["Nb", "2d", 0.5, 0, 0.5], ["O", "4e", 0.1742, 0.2122, 0.4685], ["O", "4e", 0.2566, 0.7072, 0.4682], ["O", "4e", 0.3093, 0.0121, 0.2472]], "relaxed_in": "r²SCAN", "starting_structure": "a calculated one from the Open Quantum Materials Database"}, "ground_state": {"method": "r²SCAN", "program": "dft", "energy_above_hull_meV_per_atom": 10, "magnetic_order": "antiferromagnetic"}, "notes_on_the_results": {"notes": ["At Ru, Nb, O1, O2 and O3, a coarser mesh of k-points may change the gradient by up to a quarter, or by 0.04 × 10²¹ V/m² where it is small.", "The remaining notes are on the crystal's structure and ground state.", "The ground state leaves out spin–orbit coupling, which is strong on Ru, and can change or remove the moments, and with them the order and any gap."]}, "run_times": {"this_property": ["r²SCAN single point with electric field gradients, 2 runs (20 atoms, spin-polarised): 2.4 min (392 k-points) and 2.4 min (840 k-points) on 16 vCPUs."]}}